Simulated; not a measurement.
{"formula": "CaPd3As2", "space_group": "C2/m", "property": "Bader charges", "method": {"name": "r²SCAN, with Bader's analysis of the density", "program": "our DFT code", "known_error": "In our tests on over 100 crystals, our DFT code's and VASP's mean charges of an element differed by 0.01 e in the median, and by about 0.3 e at most, in perchlorates, where our DFT code's match a calculation with all the electrons."}, "notes": ["Sites are numbered by element in the order of the structure's list, and are given only where an element's atoms differ by 0.05 e or more.", "A Bader charge is not an oxidation state: in a salt it's usually smaller, and in an alloy it also counts how the atoms share the space.", "Our own script averages the atoms' charges, and gives any maximum of the density on a bond between two like atoms of a non-metal or metalloid to those atoms.", "Electrons between the atoms, as in an electride, count as an atom's unless the density has a maximum there."], "structure": {"cell": {"a": 16.87, "b": 4.018, "c": 10.067, "beta": 108.2}, "sites": [["Ca", "2a", 0, 0, 0], ["Ca", "4i", 0.1512, 0, 0.6954], ["Pd", "2d", 0, 0.5, 0.5], ["Pd", "4i", 0.047, 0, 0.3224], ["Pd", "4i", 0.2244, 0, 0.3906], ["Pd", "4i", 0.3186, 0, 0.0371], ["Pd", "4i", 0.3741, 0, 0.8014], ["As", "4i", 0.2005, 0, 0.1337], ["As", "4i", 0.3651, 0, 0.5479], ["As", "4i", 0.4595, 0, 0.2204]], "relaxed_in": "r²SCAN", "starting_structure": "a calculated one from the Alexandria database"}, "values": {"mean_charges_e": {"Ca": 1.45, "Pd": -0.27, "As": -0.32}, "charges_of_unlike_sites_e": {"Pd1": -0.27, "Pd2": -0.24, "Pd3": -0.26, "Pd4": -0.3, "Pd5": -0.27, "As1": -0.23, "As2": -0.19, "As3": -0.55}, "mean_basin_volumes_Å3": {"Ca": 13.6, "Pd": 18.5, "As": 19.5}}, "ground_state": {"method": "r²SCAN", "program": "our DFT code", "energy_above_hull_meV_per_atom": 0, "magnetic_order": "none"}, "run_times": {"this_property": ["Our DFT code, r²SCAN single point with Bader charges (18 atoms, 288 k-points): 56 s on 16 vCPUs (Intel Xeon)."]}}